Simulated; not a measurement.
{"formula": "Ca2NiPt2", "space_group": "Immm", "property": "plasma frequency and Fermi velocity", "method": {"name": "r²SCAN", "program": "The DFT code and BoltzTraP2 26.3.1", "known_error": "In our tests on 28 metals, its plasma frequencies missed the measured ones by 13% in the median and were mostly too high, most of all in the magnets Fe and FeSn, at 1.7 and 2.6 times the measured."}, "notes": ["BoltzTraP2 interpolated the bands from 908 irreducible k-points. The sums over the Fermi surface are at 300 K, without spin–orbit coupling. The plasma frequency is Drude's, unscreened. All electrons are taken to have one mean free path λ, which isn't calculated. Correlations that make electrons heavier are left out."], "structure": {"cell": {"a": 4.241, "b": 5.418, "c": 8.665}, "sites": [["Ca", "4i", 0, 0, 0.3036], ["Ni", "2b", 0, 0.5, 0.5], ["Pt", "4g", 0, 0.251, 0]], "relaxed_in": "r²SCAN", "starting_structure": "a calculated one from the Open Quantum Materials Database"}, "values": {"plasma_frequency_eV": 3.42, "rms_fermi_velocity_1e5_m_per_s": 4.72, "resistivity_times_mean_free_path_1e-16_ohm_m2": 21.4, "lowest_plasma_frequency_eV": 2.68, "highest_plasma_frequency_eV": 3.79, "resistivity_times_mean_free_path_along_best_axis_1e-16_ohm_m2": 17.6, "resistivity_times_mean_free_path_along_worst_axis_1e-16_ohm_m2": 38.2}, "ground_state": {"method": "r²SCAN", "program": "dft", "energy_above_hull_meV_per_atom": 12, "magnetic_order": "none"}, "notes_on_the_results": {"notes": ["The plasma frequency is 3.79 eV along b, 3.69 along a and 2.68 along c, with a root mean square of 3.42. On their own k-mesh, these sums have 0.40 states per eV and atom at the Fermi level.", "The resistivity times λ is 17.6 × 10⁻¹⁶ Ω m² along a, 17.6 along b and 38.2 along c, with a harmonic mean of 21.4."]}, "run_times": {"this_property": ["r²SCAN single point with band energies, 4 runs (5 atoms, 480 k-points): from 21 s (bands at 130 k-points) to 33 s (bands at 331 k-points) on 4 vCPUs (AMD EPYC), summing to 1.9 min.", "r²SCAN single point with band energies (5 atoms, 480 k-points, bands at 908 k-points): 15 s on 16 vCPUs (AMD EPYC).", "BoltzTraP2, band interpolation and Boltzmann transport, 3 runs (5 atoms, 4 bands): from 5 s (130 irreducible k-points) to 8 s (908 irreducible k-points) on 4 vCPUs (AMD EPYC), summing to 19 s.", "Together these used 13 vCPU-minutes."]}}